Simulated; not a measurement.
{"formula": "GaTe", "space_group": "C2/m", "property": "the electronic and static permittivities, Born charges and optical vibrations at Γ", "method": {"name": "the dielectric response, starting from the crystal as relaxed in r²SCAN", "program": "our DFT code", "run_in": "r²SCAN", "as_run": ["Our DFT code calculated the response to a field and the vibrations at Γ by perturbation theory in r²SCAN, for the relaxed crystal. The k-mesh may be coarse for the vibrations. It wasn't refined further, since a small error in their forces would change the static permittivity by under 4%."], "by_quantity": ["birefringence: r²SCAN, of the electrons alone, at long wavelengths; in size", "refractive index: r²SCAN, of the electrons alone, at long wavelengths"], "in_general": "Perturbation theory gives the electronic permittivity and, except in most magnets, the Born charges. Where it can't take the ground state's functional, another stands in. Harmonic vibrations give the ions' part. Against measurements, r²SCAN's electronic permittivity was typically 5% off (HSE06's 2%), at worst 31% high or 66% low, and the top frequency 3%. Across 120 crystals, r²SCAN's static permittivity was typically 4% off below 20, and 21% above. Our DFT code gives the electrons' response and force constants. A repeat uses VASP. Our own scripts take slopes where runs give only forces or Berry phases, impose symmetry and sum rules, find the modes, and apply Gonze and Lee's formulas."}, "notes": ["Our DFT code calculated the response to a field and the vibrations at Γ by perturbation theory in r²SCAN, for the relaxed crystal. The k-mesh may be coarse for the vibrations. It wasn't refined further, since a small error in their forces would change the static permittivity by under 4%."], "values": {"electronic_permittivity": 7.82, "static_permittivity": 9.8, "refractive_index": 2.796, "birefringence": 0.53, "lowest_optical_vibration_at_Γ_in_cm⁻¹": 40, "highest_vibration_at_Γ_without_the_longitudinal_shift_in_cm⁻¹": 283, "highest_vibration_at_Γ_with_the_longitudinal_shift_in_cm⁻¹": 283}, "structure": {"cell": {"a": 18.227, "b": 4.102, "c": 10.822, "beta": 107.51}, "sites": [["Ga", "4i", 0.0623, 0, 0.0832], ["Ga", "4i", 0.263, 0, 0.6961], ["Ga", "4i", 0.3608, 0, 0.5857], ["Te", "4i", 0.044, 0, 0.3214], ["Te", "4i", 0.3346, 0, 0.3309], ["Te", "4i", 0.3486, 0, 0.9437]], "relaxed_in": "r²SCAN", "starting_structure": "a measured one from the Crystallography Open Database"}, "notes_on_the_results": {"notes": ["Electronic permittivity ε∞, with the ions held: 8.85 along b, and from 5.98 to 8.62 in the plane of a and c, with a mean of 7.82. Well below the gap and above the vibrations, the mean gives a refractive index of 2.796, and the birefringence is 0.530. Light that passes straight through the layers has indices of 2.936 and 2.975, which differ by 0.039.", "Born charges in e, as means over directions: Ga1 +1.67 (principal values +0.77, +2.10 and +2.13), Ga2 +1.68 (principal values +0.57, +2.12 and +2.34), Ga3 +1.65 (principal values +0.58, +2.17 and +2.19), Te1 −1.65 (principal values −2.23, −2.04 and −0.69), Te2 −1.60 (principal values −2.27, −1.92 and −0.61), Te3 −1.74 (principal values −2.40, −2.16 and −0.65).", "Static permittivity, with the ions free and the cell held: 11.7 along b, and from 6.22 to 11.6 in the plane of a and c, with a mean of 9.82. For a field straight across the layers it is 6.22. Of the 2.00 that the ions add to the mean, 0.88 comes from the vibration at 173 cm⁻¹ (kinetic energy 65% Ga and 35% Te), 0.49 from that at 141 cm⁻¹ (50% Ga and 50% Te) and 0.29 from that at 196 cm⁻¹ (72% Ga and 28% Te). The polar vibrations' mean frequency, weighted by what each adds and taken over inverse squares, is 165 cm⁻¹. That leaves out those under 141 cm⁻¹, which together add only 0.09.", "Optical vibrations at Γ, without the longitudinal shift, run from 40 to 283 cm⁻¹, and number 33. The lowest one's kinetic energy is 66% Te and 34% Ga, and the highest one's 94% Ga. With the field that a long polar wave brings, the polar vibrations reach 274 cm⁻¹ at most, so the highest frequency is still the 283 of one that isn't polar."]}, "run_times": {"this_calculation": ["Our DFT code, r²SCAN DFPT Γ-point phonons, permittivity and Born charges with their ground state (12 atoms, 60 k-points, 648-point k-mesh for the field's response in a reduced basis): 42 min on 16 vCPUs (AMD EPYC)."]}}